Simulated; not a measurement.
{"formula": "Er3Ga5", "space_group": "Pnma", "property": "Bader charges", "method": {"name": "r²SCAN, with Bader's analysis of the density", "program": "our DFT code", "known_error": "In our tests on ten compounds of lanthanides with 4f in the core, our DFT code's charge on the lanthanide was 0.03 to 0.08 e higher than VASP's, and no other element's differed by more."}, "notes": ["Sites are numbered by element in the order of the structure's list, and are given only where an element's atoms differ by 0.05 e or more.", "A Bader charge is not an oxidation state: in a salt it's usually smaller, and in an alloy it also counts how the atoms share the space.", "Our own script averages the atoms' charges, and gives any maximum of the density on a bond between two like atoms of a non-metal or metalloid to those atoms.", "Electrons between the atoms, as in an electride, count as an atom's unless the density has a maximum there.", "The remaining notes are on the crystal's structure and ground state.", "Er is calculated as trivalent, with its 4f electrons held in the core, so their moment and levels are left out. Its PAW file is pslibrary's, regenerated with an added f projector that was set by agreement with VASP."], "values": {"mean_charges_e": {"Er": 1.46, "Ga": -0.88}, "charges_of_unlike_sites_e": {"Ga1": -0.92, "Ga2": -0.81, "Ga3": -0.94, "Ga4": -0.86}, "mean_basin_volumes_Å3": {"Er": 17.0, "Ga": 22.3}}, "structure": {"cell": {"a": 11.28, "b": 9.525, "c": 6.045}, "sites": [["Er", "4c", 0.0767, 0.25, 0.1506], ["Er", "8d", 0.1485, 0.5115, 0.6101], ["Ga", "4c", 0.0058, 0.25, 0.6272], ["Ga", "4c", 0.2519, 0.25, 0.8209], ["Ga", "4c", 0.3013, 0.25, 0.4009], ["Ga", "8d", 0.0898, 0.5538, 0.1273]], "relaxed_in": "r²SCAN", "starting_structure": "a calculated one from the Materials Project"}, "ground_state": {"method": "r²SCAN", "program": "our DFT code", "energy_above_hull_meV_per_atom": 7, "magnetic_order_without_4f_moments": "none"}, "notes_on_the_results": {"notes": ["The remaining notes are on the crystal's structure and ground state.", "An estimate puts this formula's other structure higher. It rests on a stored DFT result in VASP's r²SCAN, shifted by a fit to the scale of our DFT code's r²SCAN. Only the shift depends on a structure that a learned potential relaxed."]}, "run_times": {"this_property": ["Our DFT code, r²SCAN single point with Bader charges (32 atoms, 144 k-points): 47 s on 16 vCPUs (AMD EPYC)."]}}